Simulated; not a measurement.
{"reaction": "ZrCp(NH2)3 → ZrCp(NH2)2 + NH2", "what": "Loss of NH2 from triamido(cyclopentadienyl)zirconium as a radical, in the gas", "ligands": {"Cp": "cyclopentadienyl", "NH2": "amido"}, "about": "Each species is calculated as one uncharged molecule in vacuum, in its lowest form found, whatever its form in a real solid, liquid or vapour. Molecules are chosen to fill series, and some have never been made.", "series": ["Loss of NH2 from MCp(NH2)3 as a radical, in the gas", "Loss of X from ZrCpX3 as a radical, in the gas", "Loss of NH2 from Zr(NH2)3Z as a radical, in the gas", "Loss of NH2 from Zr(NH2)ₙCp₄₋ₙ as a radical, in the gas"], "method": {"program": "The DFT code, in Gaussian basis sets, with all electrons and scalar relativity (X2C).", "structures": "Shapes, conformers and spins were searched with the learned potential OrbMol-v2. The lowest few of each spin were then relaxed in PBE0-D3(BJ), which also gave the harmonic vibrations. That used x2c-TZVPPall on C and H, and the energies' basis on other atoms.", "energies": "Single points on those structures, each with a search for lower electronic states, in x2c-TZVPPall (quadruple zeta from K on) with added diffuse functions, and with no counterpoise correction. Open shells are unrestricted, and so is a singlet where that lowers it. Each species has the spin that is lowest in ωB97M-V, which is the main method. ωB97M(2) is a double hybrid. Its second-order term can fail badly for a partly filled d shell, above all in the first row.", "CCSD(T)": "On restricted Hartree–Fock orbitals, in x2c-TZVPPall, plus MP2's change on going to x2c-QZVPPall with added diffuse functions. Hf to Hg instead have cc-pwCVTZ-PP and cc-pwCVQZ-PP, with core potentials. The valence is correlated, with any shells just under it, and the rest is frozen. It isn't extrapolated to a complete basis.", "thermal_terms": "An ideal gas at 1 bar, of rigid rotors with PBE0-D3(BJ)'s unscaled harmonic vibrations. The entropy of modes under about 100 cm⁻¹ is damped by Grimme's formula. Only one conformer counts, so entropies and free energies of floppy molecules are rough. All the methods share these terms, and the spin–orbit shift.", "charges_and_bond_orders": "Intrinsic charges and spin populations come from the DFT code's own form of intrinsic atomic orbitals, and bond orders are Wiberg–Mayer indices in similar orbitals.", "spin_orbit_coupling": "Its shift is that of self-consistent two-component PBE0, in a triple-zeta basis with spin–orbit core potentials on heavy atoms. A light degenerate radical has its first-order lowering instead, and a free F, Cl or Br atom has its hydride's shift plus that lowering (an atom's from the DFT code's built-in PBE atom)."}, "check_against_measurements": "This reaction counts as unchecked, as the check had too few cases like it. On 30 measured transition metals' bond enthalpies (nearly all to F, Cl or methyl, and none of them to Zr or Hf), ωB97M-V is off by a mean of 18 kJ/mol (4.8%), and passes the marks that were set beforehand.", "check_of_the_search": "Of 139 random reactions that were searched again, with 2.5 times the effort and other random starts, 0 of 263 species and 2 of 32 saddles came out over 4 kJ/mol lower. The largest fall in a barrier was 41 kJ/mol (13%). The reaction enthalpies moved by a mean of 0.1 kJ/mol (0.04%). That leaves out 1 whose repeat hadn't ended.", "products_less_reactants": {"enthalpy_at_298_K_kJ_per_mol": {"ωB97M-V": 395.4, "PBE0-D3(BJ)": 382.2, "r²SCAN-D4": 379.1, "ωB97M(2)": 398.7, "CCSD(T)": 393.9}, "agreement": "The 5 values agree on its sign. They span 20 kJ/mol, or 5% of ωB97M-V's.", "its_parts_kJ_per_mol": {"ωB97M-V electronic energy": 409.1, "spin–orbit shift": 0.0, "PBE0-D3(BJ) zero-point energy": -18.9, "heating to 298 K": 5.2}, "PBE0-D3(BJ)_entropy_at_298_K_J_per_mol_K": 171, "ωB97M-V_Gibbs_energy_at_1_bar_kJ_per_mol": {"298 K": 344, "500 K": 310, "700 K": 278}, "D3(BJ)_dispersion's_part_of_PBE0's_value_kJ_per_mol": 9.6}, "the_broken_bond_in_PBE0-D3(BJ)": {"ligand": "NH2", "distances_Å": {"Zr–N": 2.055}, "bond_order": 1.03, "relaxed_force_constant_N_per_m": 281, "ligand's_intrinsic_charge_e": -0.36, "ligand's_Bader_charge_e": -0.62, "electronic_energy_to_part_the_unrelaxed_fragments_kJ_per_mol": 435, "their_relaxation_afterwards_kJ_per_mol": {"the rest": -37, "the ligand": -2}}, "ceilings_on_the_rate": {"method": "A rough ceiling, as no path was searched: the equilibrium constant, times the rate at which the two products would rejoin if every collision of hard spheres 5 Å across did so, and at most kT/h. A barrier to rejoining, a change of spin or the need to line up makes the real rate lower, perhaps by powers of ten. It's the forward rate alone, in the high-pressure limit, so a small molecule at a reactor's pressure can be far slower, and a surface far faster. The rates aren't checked against measurements, and an error of 10 kJ/mol changes one 8-fold at 300 °C. The methods share their entropies, whose error can be tenfold too, and isn't in the spread.", "200 °C": {"log10_of_the_rate_per_s": {"ωB97M-V": -24.8, "PBE0-D3(BJ)": -23.3, "r²SCAN-D4": -23.0, "ωB97M(2)": -25.1, "CCSD(T)": -24.6}, "spread_across_methods_in_powers_of_ten": 2.2, "in_ωB97M-V": {"set_by": "the products' parting", "ΔH_kJ_per_mol": 394, "log10_of_the_prefactor_of_exp(−ΔH/RT)_per_s": 18.8}}, "300 °C": {"log10_of_the_rate_per_s": {"ωB97M-V": -17.2, "PBE0-D3(BJ)": -16.0, "r²SCAN-D4": -15.8, "ωB97M(2)": -17.5, "CCSD(T)": -17.1}, "spread_across_methods_in_powers_of_ten": 1.8, "in_ωB97M-V": {"set_by": "the products' parting", "ΔH_kJ_per_mol": 393, "log10_of_the_prefactor_of_exp(−ΔH/RT)_per_s": 18.6}}, "400 °C": {"log10_of_the_rate_per_s": {"ωB97M-V": -12.0, "PBE0-D3(BJ)": -10.9, "r²SCAN-D4": -10.7, "ωB97M(2)": -12.2, "CCSD(T)": -11.9}, "spread_across_methods_in_powers_of_ten": 1.5, "in_ωB97M-V": {"set_by": "the products' parting", "ΔH_kJ_per_mol": 392, "log10_of_the_prefactor_of_exp(−ΔH/RT)_per_s": 18.5}}}, "species": [{"species": "ZrCp(NH2)3", "name": "triamido(cyclopentadienyl)zirconium", "formula": "C5H11N3Zr", "spin": "singlet", "starts_relaxed": {"by the learned potential": 32, "by DFT, until clearly higher": 3}, "in_PBE0-D3(BJ)": {"bonds_to_the_centre": [{"ligand": "Cp", "count": 1, "binds": "by 5 of its 5 possible donor atoms", "distances_Å": {"Zr–C": [2.499, 2.525, 2.526, 2.579, 2.579]}, "sum_of_those_bonds'_orders": 1.07, "ligand's_intrinsic_charge_e": -0.36}, {"ligand": "NH2", "count": 3, "distances_Å": {"Zr–N": 2.055}, "bond_order": 1.03, "relaxed_force_constant_N_per_m": 281, "ligand's_intrinsic_charge_e": -0.36}], "angles_degrees": {"Cp–Zr–N": [109, 126], "N–Zr–N": [100, 114]}, "centre's_charge_e": {"intrinsic": 1.44, "Bader": 2.38}, "dipole_moment_D": 0.09, "highest_filled_level_eV": -6.57, "orbital_gap_eV": 6.25, "zero_point_energy_kJ_per_mol": 415.8, "entropy_at_298_K_J_per_mol_K": 445, "strongest_harmonic_infrared_bands_[cm⁻¹,km/mol]": [[465, 171], [597, 139], [613, 233], [811, 168], [1536, 107]], "atoms_Å": "Zr 0.000 0.000 0.000; C -0.455 2.119 1.245; C -0.793 1.081 2.141; C -1.942 0.430 1.643; C -2.311 1.057 0.439; C -1.392 2.098 0.188; H 0.378 2.797 1.342; H -0.259 0.823 3.042; H -2.436 -0.418 2.092; H -3.137 0.774 -0.194; H -1.397 2.756 -0.668; N 1.973 0.383 -0.426; H 2.754 0.207 0.191; H 2.308 0.917 -1.216; N 0.199 -1.762 1.038; H 0.755 -2.523 0.671; H -0.263 -2.084 1.874; N -0.728 -0.250 -1.905; H -0.270 -0.870 -2.561; H -1.582 0.078 -2.328"}}, {"species": "ZrCp(NH2)2", "name": "diamido(cyclopentadienyl)zirconium", "formula": "C5H9N2Zr", "spin": "doublet", "⟨S²⟩_in_ωB97M-V": 0.752, "starts_relaxed": {"by the learned potential": 32, "by DFT, until clearly higher": 2}, "in_PBE0-D3(BJ)": {"bonds_to_the_centre": [{"ligand": "Cp", "count": 1, "binds": "by 5 of its 5 possible donor atoms", "distances_Å": {"Zr–C": [2.476, 2.494, 2.494, 2.551, 2.551]}, "sum_of_those_bonds'_orders": 1.18, "ligand's_intrinsic_charge_e": -0.4}, {"ligand": "NH2", "count": 2, "distances_Å": {"Zr–N": 2.056}, "bond_order": 1.02, "relaxed_force_constant_N_per_m": 272, "ligand's_intrinsic_charge_e": -0.38}], "angles_degrees": {"Cp–Zr–N": [116, 127], "N–Zr–N": [118]}, "centre's_charge_e": {"intrinsic": 1.12, "Bader": 1.89}, "centre's_intrinsic_spin_population": 1.01, "dipole_moment_D": 0.53, "highest_filled_level_eV": -4.04, "orbital_gap_eV": 3.18, "zero_point_energy_kJ_per_mol": 346.6, "entropy_at_298_K_J_per_mol_K": 422, "strongest_harmonic_infrared_bands_[cm⁻¹,km/mol]": [[482, 108], [589, 86], [616, 136], [794, 89], [1539, 97]], "atoms_Å": "Zr 0.000 0.000 0.000; C -0.368 -1.427 -2.082; C -0.343 -0.096 -2.526; C -1.440 0.587 -1.950; C -2.157 -0.347 -1.166; C -1.482 -1.589 -1.225; H 0.355 -2.191 -2.323; H 0.404 0.345 -3.169; H -1.707 1.618 -2.120; H -3.050 -0.140 -0.595; H -1.787 -2.507 -0.745; N -0.765 0.618 1.806; H -1.731 0.729 2.081; H -0.200 0.874 2.607; N 2.036 -0.104 -0.191; H 2.609 -0.378 -0.975; H 2.661 0.138 0.570"}}, {"species": "NH2", "name": "aminyl radical", "formula": "H2N", "smiles": "[NH2]", "spin": "doublet", "⟨S²⟩_in_ωB97M-V": 0.753}], "run_times": ["search over shapes, conformers and spins, with the learned potential OrbMol-v2, 3 runs (3 to 20 atoms): 13 to 137 s each on 4 vCPUs (AMD EPYC).", "PBE0-D3(BJ) relaxations and vibrations, in the DFT code, 2 runs (17 to 20 atoms): 622 to 726 s each on 8 vCPUs (AMD EPYC).", "single points in four functionals, with PBE0's charges and bond orders, in the DFT code, 2 runs (17 to 20 atoms): 184 to 371 s each on 8 vCPUs (AMD EPYC).", "PBE0-D3(BJ) relaxations and vibrations, in the DFT code (3 atoms): 11 s on 4 vCPUs (AMD EPYC).", "single points in four functionals, with PBE0's charges and bond orders, in the DFT code (3 atoms): 13 s on 4 vCPUs (AMD EPYC).", "PBE0 single points without and with spin–orbit coupling, in the DFT code, 2 runs (17 to 20 atoms): 17 to 165 s each on 8 vCPUs (AMD EPYC).", "CCSD(T) in a triple-zeta basis, and MP2 in a quadruple-zeta one, in the DFT code, 2 runs (17 to 20 atoms): 598 to 1,690 s each on 32 vCPUs (AMD EPYC, Intel Xeon).", "CCSD(T) in a triple-zeta basis, and MP2 in a quadruple-zeta one, in the DFT code, in which at least one calculation stopped for want of memory (17 atoms): 294 s on 16 vCPUs (AMD EPYC).", "PBE0 single points without and with spin–orbit coupling, in the DFT code (3 atoms): 6 s on 4 vCPUs (AMD EPYC).", "CCSD(T) in a triple-zeta basis, and MP2 in a quadruple-zeta one, in the DFT code (3 atoms): 6 s on 4 vCPUs (AMD EPYC).", "PBE0-D3(BJ) single points of the two unrelaxed fragments, in the DFT code (17 atoms): 17 s on 8 vCPUs (AMD EPYC)."]}